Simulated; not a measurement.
{"formula": "LiPd2O4", "space_group": "Imma", "property": "electric field gradients and quadrupole couplings", "method": {"name": "r²SCAN", "program": "dft", "known_error": "In our tests on 74 crystals, none a known magnet or with a U, 83 quadrupole couplings lay typically 10% from the measured ones, but small ones can be far off, and in four salts with nearly degenerate d orbitals Fe's Mössbauer splittings were mostly 1.6 to 3 times too large."}, "notes": ["The gradients are for atoms at rest. Vzz is the tensor's principal value of largest size. A coupling is the size of eQVzz/h, for the isotope's tabulated quadrupole moment Q (Stone, IAEA, INDC(NDS)-0833, 2021). A site's number counts its element's sites in the structure's order.", "The gradients are those of the magnetic state, whose order, uneven filling of the orbitals or slight distortion can give a site a gradient or an asymmetry that the structure's symmetry forbids. Where it makes a site's atoms differ, the largest is given. An NQR line leaves out the hyperfine field of that order, which would split it.", "The remaining notes are on the crystal's structure and ground state.", "r²SCAN can choose the wrong magnetic order, or give one to a crystal that really has none."], "caution": "Some of these results are doubtful; see the notes after them.", "values": {"sites": {"Li": {"Vzz_1e21_V_per_m2": 0.06, "asymmetry": 0.16, "Vzz_axis": "along b", "isotope": "7Li", "quadrupole_coupling_size_MHz": 0.058, "highest_NQR_line_MHz": 0.029}, "Pd1": {"Vzz_1e21_V_per_m2": null}, "Pd2": {"Vzz_1e21_V_per_m2": null}, "O1": {"Vzz_1e21_V_per_m2": -4.98, "asymmetry": 0.81, "isotope": "17O", "quadrupole_coupling_size_MHz": 3.08, "highest_NQR_line_MHz": 0.842}, "O2": {"Vzz_1e21_V_per_m2": -7.76, "asymmetry": 0.54, "isotope": "17O", "quadrupole_coupling_size_MHz": 4.8, "highest_NQR_line_MHz": 1.37}}}, "structure": {"cell": {"a": 5.935, "b": 5.987, "c": 8.995}, "sites": [["Li", "4e", 0, 0.25, 0.6398], ["Pd", "4a", 0, 0, 0], ["Pd", "4c", 0.25, 0.25, 0.25], ["O", "8h", 0, 0.0228, 0.2224], ["O", "8i", 0.2255, 0.25, 0.9954]], "relaxed_in": "r²SCAN", "starting_structure": "a calculated one from the Alexandria database"}, "ground_state": {"method": "r²SCAN", "program": "dft", "energy_above_hull_meV_per_atom": 37, "magnetic_order": "antiferromagnetic"}, "notes_on_the_results": {"notes": ["In 10²¹ V/m², Vzz comes out as +1.56 (asymmetry 0.69) at Pd1 and −7.71 (asymmetry 0.48) at Pd2. That isn't given as a value, since it's what is left of large parts that cancel, on which our codes have disagreed.", "Where the asymmetry is near 1, Vzz's sign and axis say little.", "The remaining notes are on the crystal's structure and ground state.", "Without a U, the gap in r²SCAN of a compound with moments on an open d shell can be several times too narrow."]}, "run_times": {"this_property": ["r²SCAN single point with electric field gradients (28 atoms, 150 k-points, spin-polarised): 17 s on 16 vCPUs (AMD EPYC)."]}}